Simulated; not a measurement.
{"formula": "Y6ZnTe3S2", "space_group": "C2/m", "property": "orbital make-up of the electronic states", "method": {"name": "r²SCAN+rVV10, with Löwdin's projections of the states", "program": "our DFT code", "known_error": "In our tests on 61 crystals, our DFT code and VASP agreed within 0.05 eV on a centre and 1 point on a share nine times in ten, but another choice of orbitals often changes a share by 10 to 60% of itself, and typically moves a centre by 0.1 eV, or by 0.3 for an early metal's d and 0.7 for a metal's p."}, "notes": ["Our DFT code projects the states on free atoms' orbitals, made orthogonal by Löwdin's method, and our own script averages over energy, so counts and shares are approximate.", "A shell's centre is the mean energy of the middle 80% of its filled states, over all its element's atoms, and its marks are the means around their 10% and 90% points. Its count includes its share of the bonds, so a formally empty shell has one too.", "In our tests against measurement (in arXiv:1505.05245 and arXiv:2007.11150), r²SCAN put the d states of Zn and Cd 1.6 to 3.2 eV too high.", "Energies are from the Fermi level, and states are counted down to −17 eV. A shell may have gaps between its marks, so its centre is a mean and needn't be a level. Weight in a distant band can pull a mark far out, and the centre too.", "Densities of states are of both spins, and are converged to about 5%, except beside narrow peaks and in dips. Those at the Fermi level are averaged over about 0.1 eV, so beside a steep edge they take in its tail.", "The rest of the states lies in shells that aren't named, such as most elements' outer s, or in no orbital, as between the atoms. Most metals' empty p shells aren't projected on, so their neighbours' counts and shares take in part of that weight.", "The d shell of Y is wide enough to take in part of the neighbours' states, so its weight in the filled states and at the Fermi level can be too high.", "These states are calculated without spin–orbit coupling, which would split Te 5p."], "values": {"filled_shells": {"Y 4d": {"electrons_per_atom": 2.2, "centre_eV": -2.92, "lower_mark_eV": null, "upper_mark_eV": -0.4}, "Zn 3d": {"electrons_per_atom": 9.9, "centre_eV": -7.18, "lower_mark_eV": -7.2, "upper_mark_eV": -7.1}, "Te 5s": {"electrons_per_atom": 1.6, "centre_eV": -12.5, "lower_mark_eV": -12.9, "upper_mark_eV": -11.9}, "Te 5p": {"electrons_per_atom": 4.6, "centre_eV": -4.11, "lower_mark_eV": -5.5, "upper_mark_eV": -2.9}, "S 3p": {"electrons_per_atom": 4.7, "centre_eV": -5.26, "lower_mark_eV": -6.0, "upper_mark_eV": -4.2}}, "states_at_the_fermi_level_per_eV_per_atom": 0.36, "mean_states_per_eV_per_atom_in_ranges_from_the_fermi_level": {"−1.5 to 0 eV": 0.44, "−0.3 to 0 eV": 0.34, "0 to 0.3 eV": 0.41, "0 to 1.5 eV": 0.51}, "shares_at_the_fermi_level_percent": {"Y 4d": 79, "Te 5p": 7, "S 3p": 2, "the rest": 11}, "states_at_the_fermi_level_per_eV_per_atom_of_its_element": {"Y 4d": 0.57, "Zn 3d": 0.021, "Te 5s": 0.006, "Te 5p": 0.095, "S 3p": 0.042}}, "structure": {"cell": {"a": 7.132, "b": 12.34, "c": 7.376, "beta": 108.71}, "sites": [["Y", "4i", 0.2594, 0, 0.7842], ["Y", "8j", 0.2374, 0.1656, 0.216], ["Zn", "2a", 0, 0, 0], ["Te", "2d", 0, 0.5, 0.5], ["Te", "4h", 0, 0.1681, 0.5], ["S", "4g", 0, 0.3339, 0]], "relaxed_in": "r²SCAN+rVV10", "starting_structure": "a calculated one from the Alexandria database"}, "ground_state": {"method": "r²SCAN+rVV10", "program": "our DFT code", "energy_above_hull_meV_per_atom": 20, "magnetic_order": "none"}, "notes_on_the_results": {"notes": ["Part of Y 4d lies far down, among the s bands, which pull its lower mark down to −8.5 eV, so that isn't given as a value.", "Within 1.5 eV of the Fermi level the density of states, per eV and atom and averaged over about 0.1 eV, is highest (0.81) at −0.90 eV. It stays above half of that from −1.28 to −0.63 eV. Unaveraged, it is under 0.002, as in a gap or a very light band, from about −2.54 to −1.39 eV."]}, "run_times": {"this_property": ["Our DFT code, r²SCAN+rVV10 single point with density of states (12 atoms, 180 k-points, 1,210-point k-mesh for the density of states): 56 s on 16 vCPUs (AMD EPYC)."]}}